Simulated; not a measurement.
{"formula": "CaNi", "space_group": "R-3m", "property": "optical response and colour of a metal", "method": {"name": "r²SCAN+rVV10", "program": "dft", "known_error": "In our tests on 21 metals, its reflectance near 633 nm missed the measured one by 4 percentage points in the median, but by 19 to 28 in copper, TiN and AuAl₂, and in an earlier test by 38 in VN."}, "notes": ["The spectrum is that of independent particles, without local fields or spin–orbit coupling. The free electrons' damping isn't calculated, but taken as 0.1 eV. The transitions between bands are smeared by 0.1 eV, and their lifetimes, which would smooth peaks and dips, are left out.", "A reflectance is a flat surface's at normal incidence, and the colour is that of its mirror reflection in daylight. They and ε are means over polarisations. The film is free-standing and has that mean ε, and the sunlight is AM1.5G. The sphere is far smaller than the wavelength, and a value for a range is a mean over photon energy. The dip is the lowest clear local minimum from 390 to 750 nm, and its place is only rough.", "These are the figures of the magnetic order that is given, and can change much with that order. The plasma energy and colour can be far off if the moments are false. Local fields would change ε most for light polarised perpendicular to its layers.", "The lowest plasmon is taken as the first energy at which ε₁ rises through zero with an ε₂ under 2, or under 5 if that zero is sharp. The strongest peak of energy loss can lie far higher. Over 8 eV ε₁ often grazes zero, so the plasmon can be many eV wide, and another zero could have counted. Its energy hasn't been tested against measurement."], "caution": "The crystal's structure or ground state is in some doubt; see the notes after the results.", "structure": {"cell": {"a": 3.919, "c": 21.954}, "sites": [["Ca", "6c", 0, 0, 0.086], ["Ni", "6c", 0, 0, 0.3331]], "relaxed_in": "r²SCAN+rVV10", "starting_structure": "a calculated one from the Alexandria database"}, "values": {"unscreened_plasma_energy_of_free_electrons_eV": 3.74, "least_unscreened_plasma_energy_over_polarisations_eV": 3.56, "polarisation_of_plasmon_and_onset": "none, as they are those of the mean ε", "lowest_plasmon_eV": 8.59, "interband_onset_eV": null, "reflectance_percent": {"450 nm": 48, "550 nm": 42, "633 nm": 43, "650 nm": 44}, "permittivity_at_633_nm": {"ε1": -0.87, "ε2": 11}, "dip_in_reflectance": {"wavelength_nm": 580, "reflectance_percent": 42}, "interband_ε2": {"0.5 eV": 15, "0.75 eV": 36, "1 eV": 23, "1.25 eV": 15, "1.5 eV": 13, "2 eV": 10, "3 eV": 9.3, "5 eV": 2.6}, "plasmonic_quality_−ε1/ε2_at_633_nm": 0.08, "colour_CIELAB": {"L*": 71, "a*": 2, "b*": -5, "C*": 5}, "sunlight_absorbed_by_an_opaque_piece_percent": 45, "daylight_through_a_10_nm_film_percent": 37, "width_of_hyperbolic_range_eV": 0.0, "absorption_of_a_small_sphere_in_water_um2_per_um3": {"400 to 700 nm": 23, "700 to 1350 nm": 10}, "mean_interband_ε2_from_800_to_2500_nm": 21}, "ground_state": {"method": "r²SCAN+rVV10", "program": "dft", "energy_above_hull_meV_per_atom": 7, "magnetic_order": "ferromagnetic", "kind_of_order_is_decided_in_this_method": false}, "notes_on_the_results": {"notes": ["The DFT code found the electrons' ground state again for the spectrum, with its own PAW datasets, at the structure that an earlier build had relaxed. Its warning of lost_moment is only that some moments ended smaller than they began. We checked that they keep the ground state's order, and roughly its sizes. The spectrum's ε₁ includes, at each photon energy, the part from the empty bands above those that are summed, and from the atoms' cores where their datasets allow that.", "The free electrons' plasma energy is 3.74 eV (3.8 across c and 3.6 along c). The mean ε₁ first rises through zero at 2.14 eV, but with an ε₂ of 11 that is too damped to count as a plasmon. The lowest zero that is sharp, or has little loss, is the plasmon at 8.59 eV. By axis, the lowest plasmons are: 6.88 eV across c and none under 8 eV (a zero at 0.56 eV is too damped) along c.", "Up to 8 eV, the mean ε₂ of the transitions between bands has a local peak of 36 at 0.8 eV. It is already over 1 at 0.3 eV, the lowest energy that is looked at, so no onset is given. A clear window, in which it stays under 1 just above the plasmon, is looked for only where the plasmon lies under 5 eV.", "At 633 nm, by axis, ε is −1.2 + 14i across c and −0.28 + 4.8i along c. Depending on the polarisation, it reflects 49% across c and 32% along c, a contrast of 17 points.", "Between 0.5 and 5 eV, a small sphere of it in water absorbs with its most prominent peak at 4.69 eV, where its cross-section for each volume is 154 μm² per μm³ and ε is −2.7 + 2.2i for the polarisation that absorbs most. The sphere's plasmon needs ε₁ near −3.5 and a small ε₂.", "From 2.01 eV to 3.04 eV, ε₁ is negative for one polarisation and positive for another, and that is the widest of several such stretches. But to count as hyperbolic it has to be larger in size than ε₂ in both, and no such range is 0.05 eV wide. Within that stretch it comes nearest at 2.71 eV, where ε is −4.7 + 13i across c and 2.5 + 7.1i along c.", "ε₁ only grazes zero at the plasmon of 8.59 eV, so a small change in ε₁ would remove that crossing. At energies just above the plasmon it stays under 0.01, and it turns negative again at 8.68 eV. Its widest positive stretch after that is from 9.53 eV to the spectrum's end, at 24.00 eV.", "The remaining notes are on the crystal's structure and ground state.", "Only estimates put some other structures of this formula higher, so one may still be lower. They rest partly on a stored DFT result in the DFT code's r²SCAN, shifted by a fit to the scale of the DFT code's r²SCAN+rVV10, and partly on a structure that a learned potential relaxed, and DFT didn't.", "The magnetic order is undecided, since the lowest states are too close to rank with confidence. DFT often gives a metal weak moments that the real one lacks, so this one's may not be real."]}, "run_times": {"this_property": ["r²SCAN+rVV10 single point with independent-particle optics (4 atoms, 2,704 k-points, 49 empty bands, k·p interpolation between 1,352 of the k-points, spin-polarised): 73 s on 16 vCPUs (Intel Xeon)."]}}